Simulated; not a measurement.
{"formula": "Sr3Sc2HfAs6", "space_group": "C2/m", "property": "orbital make-up of the electronic states", "method": {"name": "r²SCAN+rVV10, with Löwdin's projections of the states", "program": "our DFT code", "known_error": "In our tests on 61 crystals, our DFT code and VASP agreed within 0.05 eV on a centre and 1 point on a share nine times in ten, but another choice of orbitals often changes a share by 10 to 60% of itself, and typically moves a centre by 0.1 eV, or by 0.3 for an early metal's d and 0.7 for a metal's p."}, "notes": ["Our DFT code projects the states on free atoms' orbitals, made orthogonal by Löwdin's method, and our own script averages over energy, so counts and shares are approximate.", "A shell's centre is the mean energy of the middle 80% of its filled states, over all its element's atoms, and its marks are the means around their 10% and 90% points. Its count includes its share of the bonds, so a formally empty shell has one too.", "Energies are from the Fermi level, and states are counted down to −17 eV. A shell may have gaps between its marks, so its centre is a mean and needn't be a level. Weight in a distant band can pull a mark far out, and the centre too.", "Densities of states are of both spins, and are converged to about 5%, except beside narrow peaks and in dips. Those at the Fermi level are averaged over about 0.1 eV, so beside a steep edge they take in its tail.", "The rest of the states lies in shells that aren't named, such as most elements' outer s, or in no orbital, as between the atoms. Most metals' empty p shells aren't projected on, so their neighbours' counts and shares take in part of that weight.", "The empty d shell of Sr is projected on for the shares, and not for the counts.", "The d shells of Sr and Sc are wide enough to take in part of the neighbours' states, so their weight in the filled states and at the Fermi level can be too high.", "These states are calculated without spin–orbit coupling, which would split Hf 5d."], "structure": {"cell": {"a": 7.01, "b": 12.158, "c": 7.375, "beta": 108.54}, "sites": [["Sr", "2a", 0, 0, 0], ["Sr", "4g", 0, 0.332, 0], ["Sc", "4h", 0, 0.1664, 0.5], ["Hf", "2d", 0, 0.5, 0.5], ["As", "4i", 0.241, 0, 0.7097], ["As", "8j", 0.2341, 0.3355, 0.7091]], "relaxed_in": "r²SCAN+rVV10", "starting_structure": "a calculated one from the Alexandria database"}, "values": {"filled_shells": {"Sc 3d": {"electrons_per_atom": 1.7, "centre_eV": null, "lower_mark_eV": null, "upper_mark_eV": -0.5}, "Hf 5d": {"electrons_per_atom": 2.7, "centre_eV": null, "lower_mark_eV": null, "upper_mark_eV": -1.0}, "As 4s": {"electrons_per_atom": 1.7, "centre_eV": -9.71, "lower_mark_eV": -10.4, "upper_mark_eV": -8.6}, "As 4p": {"electrons_per_atom": 4.3, "centre_eV": -1.59, "lower_mark_eV": -3.0, "upper_mark_eV": -0.4}}, "states_at_the_fermi_level_per_eV_per_atom": 0.4, "mean_states_per_eV_per_atom_in_ranges_from_the_fermi_level": {"−1.5 to 0 eV": 0.95, "−0.3 to 0 eV": 0.6, "0 to 0.3 eV": 0.31, "0 to 1.5 eV": 0.14}, "shares_at_the_fermi_level_percent": {"As 4p": 73, "Sr 4d": 13, "Sc 3d": 7, "Hf 5d": 3, "As 4s": 1, "the rest": 3}, "states_at_the_fermi_level_per_eV_per_atom_of_its_element": {"Sr 4d": 0.21, "Sc 3d": 0.17, "Hf 5d": 0.15, "As 4s": 0.006, "As 4p": 0.59}}, "ground_state": {"method": "r²SCAN+rVV10", "program": "our DFT code", "energy_above_hull_meV_per_atom": 84, "magnetic_order": "none"}, "notes_on_the_results": {"notes": ["Part of Sc 3d lies far down, among the s bands, which pull its lower mark down to −6.6 eV, and can pull its centre too, which comes out at −1.56 eV, so neither is given as a value.", "Part of Hf 5d lies far down, among the s bands, which pull its lower mark down to −8.4 eV, and can pull its centre too, which comes out at −2.44 eV, so neither is given as a value.", "Within 1.5 eV of the Fermi level the density of states, per eV and atom and averaged over about 0.1 eV, is highest (1.37) at −0.95 eV. It stays above half of that from −1.83 to −0.23 eV, which reaches beyond those 1.5 eV. Within 1.5 eV of the Fermi level it is lowest (0.035) at +0.95 eV."]}, "run_times": {"this_property": ["Our DFT code, r²SCAN+rVV10 single point with density of states, 2 runs (12 atoms, 180 k-points, 1,210-point k-mesh for the density of states): 49 s to 1.7 min each on 16 vCPUs.", "Of these, the runs added for the analysis of the shells (methods run: r²SCAN+rVV10) used 28 vCPU-minutes.", "Of these, the runs added for the analysis of the Fermi level (methods run: r²SCAN+rVV10) used 13 vCPU-minutes.", "A calculation may also rest on runs that weren't added for it."]}}